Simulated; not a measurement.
{"formula": "SrAg2PbBr6", "space_group": "R-3", "property": "electric field gradients and quadrupole couplings", "method": {"name": "r²SCAN+rVV10", "program": "dft", "known_error": "In our tests on 74 crystals, 83 quadrupole couplings of various elements lay typically 10% from the measured ones, and within 25% four times in five, though small ones can be far off."}, "notes": ["The gradients are for atoms at rest. Vzz is the tensor's principal value of largest size. A coupling is the size of eQVzz/h, for the isotope's tabulated quadrupole moment Q (Stone, IAEA, INDC(NDS)-0833, 2021).", "Spin–orbit coupling is left out, which can move the gradients at and beside Pb. In our tests it moved some heavy elements' by next to nothing, and Bi's in Bi₂Se₃ by over half.", "We haven't compared a gradient at Pb with measurement, so the known error doesn't cover it.", "The remaining notes are on the crystal's structure and ground state.", "r²SCAN+rVV10 puts Cu's and Ag's filled d levels too high, so such a compound's gap is typically 1 to 2 eV too narrow, and can close.", "With spin–orbit coupling a gap in r²SCAN+rVV10 is usually too narrow, so it needn't be nearer the real one than the gap without."], "caution": "The crystal's structure or ground state is in some doubt; see the notes after the results.", "values": {"sites": {"Ag": {"Vzz_1e21_V_per_m2": 0.49, "asymmetry": 0.01}, "Sr": {"Vzz_1e21_V_per_m2": 0.49, "asymmetry": 0.01, "isotope": "87Sr", "quadrupole_coupling_size_MHz": 3.58, "highest_NQR_line_MHz": 0.597}, "Pb": {"Vzz_1e21_V_per_m2": -3.88, "asymmetry": 0.0}, "Br": {"Vzz_1e21_V_per_m2": 11.7, "asymmetry": 0.26, "Vzz_axis": "towards a neighbouring Pb", "isotope": "79Br", "quadrupole_coupling_size_MHz": 87.0, "highest_NQR_line_MHz": 44.0}}}, "structure": {"cell": {"a": 7.232, "c": 21.113}, "sites": [["Ag", "6c", 0, 0, 0.3318], ["Sr", "3a", 0, 0, 0], ["Pb", "3b", 0, 0, 0.5], ["Br", "18f", 0.0051, 0.3519, 0.9206]], "relaxed_in": "r²SCAN+rVV10", "starting_structure": "a calculated one from the Alexandria database"}, "ground_state": {"method": "r²SCAN+rVV10", "program": "dft", "energy_above_hull_meV_per_atom": 52, "magnetic_order": "none"}, "notes_on_the_results": {"notes": ["By Löwdin's projections, Br's p orbital along the axis of Vzz holds 1.74 electrons, and the two across it 1.86 each on average. These counts move charge from anions to cations, so they compare only between sites with like neighbours, and to about 0.03 electron. In our tests an imbalance of under 0.2 electron followed the gradient poorly.", "The remaining notes are on the crystal's structure and ground state.", "The crystal's relaxation began in space group P1 with 10 atoms in the primitive cell, and ended within 0.03 Å of the higher symmetry of space group R-3.", "Started from a learned potential's guess instead, DFT relaxes the crystal into another form, with space group R3 and 31.29 Å³ per atom, which is 7 meV per atom lower, and which the energy above the hull doesn't count."]}, "run_times": {"this_property": ["r²SCAN+rVV10 single point with electric field gradients (10 atoms, 5×5×5 k-mesh): 23 s on 16 vCPUs (Intel Xeon).", "r²SCAN+rVV10 single point (10 atoms, 5×5×5 k-mesh): 26 s on 16 vCPUs (Intel Xeon).", "Together these used 13 vCPU-minutes."]}}